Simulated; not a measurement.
{"formula": "ScRh2Cu", "space_group": "P4/mmm", "property": "magnetic moments under pressure", "method": {"name": "r²SCAN, from cells of slightly less and more volume with the shape and atoms relaxed, at 0 K", "program": "dft", "known_error": "In our tests of r²SCAN on three strongly magnetic metals, the net moment's fall with pressure was within 12% of the measured one in two of them, but three times too small in YFe₂, and in 29 crystals whose d ln m/d ln V was 1 or more, another meta-GGA found no magnetic order in half, and typically differed by a factor of two in the rest."}, "caution": "The crystal's structure or ground state is in some doubt; see the notes after the results.", "values": {"log_moment_slope_with_log_volume": 1.98, "hydrostatic_bulk_modulus_GPa": 174}, "structure": {"cell": {"a": 3.971, "c": 3.644}, "sites": [["Sc", "1a", 0, 0, 0], ["Rh", "2e", 0, 0.5, 0.5], ["Cu", "1c", 0.5, 0.5, 0]], "relaxed_in": "r²SCAN", "starting_structure": "a calculated one from the Alexandria database"}, "ground_state": {"method": "r²SCAN", "program": "dft", "energy_above_hull_meV_per_atom": 37, "magnetic_order": "ferromagnetic"}, "notes_on_the_results": {"notes": ["With 2% less and more volume (steps of 0.02 in ln V), and the shape and atoms relaxed, in the same magnetic order, the pressure changes by +3.65 and −3.32 GPa, which is a bulk modulus of 174 GPa. Each 1% of volume changes a by 0.33% and c by 0.35%.", "The integral of the spin density's size, which is 0.20 μB per atom, changes by −3.98% when squeezed and by +3.95% when stretched, so d ln m/d ln V is 1.98. The net moment changes by −0.019 and +0.019 μB per formula unit.", "The remaining notes are on the crystal's structure and ground state.", "DFT often gives a metal weak moments that the real one lacks, so this one's may not be real."]}, "run_times": {"this_property": ["r²SCAN relaxation in a fixed cell, 7 runs (4 atoms, 3,600 k-points, spin-polarised, 1 step): 15 to 21 s each on 16 vCPUs (Intel Xeon), summing to 2.1 min."]}}